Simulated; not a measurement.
{"formula": "Ca3Ag2Ge", "space_group": "P-3m1", "property": "electric field gradients and quadrupole couplings", "method": {"name": "r²SCAN", "program": "dft", "known_error": "In our tests on 74 crystals, 83 quadrupole couplings of various elements lay typically 10% from the measured ones, and within 25% four times in five, though small ones can be far off."}, "notes": ["The gradients are for atoms at rest. Vzz is the tensor's principal value of largest size. A coupling is the size of eQVzz/h, for the isotope's tabulated quadrupole moment Q (Stone, IAEA, INDC(NDS)-0833, 2021). A site's number counts its element's sites in the structure's order."], "caution": "Some of these results are doubtful; see the notes after them.", "values": {"sites": {"Ca1": {"Vzz_1e21_V_per_m2": 0.78, "asymmetry": 0.0, "Vzz_axis": "along c (towards a neighbouring Ag)", "isotope": "43Ca", "quadrupole_coupling_size_MHz": 0.765, "highest_NQR_line_MHz": 0.164}, "Ca2": {"Vzz_1e21_V_per_m2": 0.21, "asymmetry": 0.0, "Vzz_axis": "along c (along its bonds to Ag and Ge)", "isotope": "43Ca", "quadrupole_coupling_size_MHz": 0.203, "highest_NQR_line_MHz": 0.044}, "Ca3": {"Vzz_1e21_V_per_m2": -1.37, "asymmetry": 0.0, "Vzz_axis": "along c (along its bonds to Ag and Ge)", "isotope": "43Ca", "quadrupole_coupling_size_MHz": 1.35, "highest_NQR_line_MHz": 0.289}, "Ag1": {"Vzz_1e21_V_per_m2": 0.81, "asymmetry": 0.0}, "Ag2": {"Vzz_1e21_V_per_m2": -1.68, "asymmetry": 0.0}, "Ag3": {"Vzz_1e21_V_per_m2": -1.42, "asymmetry": 0.0}, "Ge": {"Vzz_1e21_V_per_m2": -0.33, "asymmetry": 0.0, "isotope": "73Ge", "quadrupole_coupling_size_MHz": 1.55, "highest_NQR_line_MHz": 0.259}}}, "structure": {"cell": {"a": 5.15, "c": 12.686}, "sites": [["Ca", "2c", 0, 0, 0.2443], ["Ca", "2d", "1/3", "2/3", 0.0815], ["Ca", "2d", "1/3", "2/3", 0.5881], ["Ag", "1a", 0, 0, 0], ["Ag", "1b", 0, 0, 0.5], ["Ag", "2d", "1/3", "2/3", 0.3366], ["Ge", "2d", "1/3", "2/3", 0.831]], "relaxed_in": "r²SCAN", "starting_structure": "a calculated one from the Alexandria database"}, "ground_state": {"method": "r²SCAN", "program": "dft", "energy_above_hull_meV_per_atom": 49, "magnetic_order": "none"}, "notes_on_the_results": {"notes": ["At Ca1, a coarser mesh of k-points changes the gradient by 5%.", "At Ag1, Ag2, Ag3 and Ge, a coarser mesh of k-points may change the gradient by up to a quarter, or by 0.04 × 10²¹ V/m² where it is small."]}, "run_times": {"this_property": ["r²SCAN single point with electric field gradients (12 atoms, 735 k-points): 15 s on 16 vCPUs (AMD EPYC).", "r²SCAN single point with electric field gradients (12 atoms, 400 k-points): 26 s on 4 vCPUs (AMD EPYC).", "Together these used 5.7 vCPU-minutes."]}}